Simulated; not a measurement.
{"formula": "Rb2Mn3O4", "space_group": "C2/c", "property": "magnetic ordering temperature, exchange couplings and magnons", "method": {"name": "r²SCAN linear response, with a classical Monte Carlo", "program": "The DFT code and UppASD 6.0.2"}, "notes": ["These values belong to the calculated collinear order, which may well not be the real one, and another order would have others.", "The spins are turned slightly, with all the electrons free to relax, and the energy is mapped on E = −Σ J e·e over pairs of unit vectors, so a positive J favours parallel spins.", "The response leaves out the U with which the crystal was relaxed.", "The model leaves out anisotropy, which can hold a collinear order against a small gain.", "The Curie–Weiss temperature is much rougher than an ordering temperature, and can have the wrong sign where couplings compete.", "A coupling's neighbours are the number of such pairs that an atom of its first site has, on average.", "With the same couplings, quantum spins S would have mean-field and Curie–Weiss temperatures (S + 1)/S times as large as these classical ones.", "An element's sites are numbered as they come in the structure.", "The remaining notes are on the crystal's structure and ground state.", "In our tests on oxides of divalent Mn or Ni, the gap in r²SCAN with a U was mostly too narrow, by up to 1.8 eV.", "r²SCAN+U can choose the wrong magnetic order, or give one to a crystal that really has none."], "caution": "Some of these results are doubtful; see the notes after them.", "structure": {"cell": {"a": 15.507, "b": 6.693, "c": 5.851, "beta": 101.83}, "sites": [["Rb", "8f", 0.1156, 0.1251, 0.4953], ["Mn", "4e", 0, 0.5195, 0.25], ["Mn", "8f", 0.1936, 0.3856, 0.0825], ["O", "8f", 0.0614, 0.3297, 0.0419], ["O", "8f", 0.2412, 0.3746, 0.7815]], "relaxed_in": "r²SCAN+U (U = 1.7 eV on Mn)", "starting_structure": "a calculated one from the Materials Project"}, "values": {"neel_temperature_K": null, "mean_field_temperature_K": null, "curie_weiss_temperature_K": -939, "model_keeps_the_order": false, "magnon_bandwidth_meV": null, "mean_spins_with_what_they_induce_μB": {"Mn1": 4.87, "Mn2": 4.84}, "chief_couplings": [{"pair": "Mn2–Mn2", "distance_Å": 2.83, "neighbours": 1, "spins": "opposed", "J_meV": -67.2}, {"pair": "Mn2–Mn2", "distance_Å": 3.3, "neighbours": 2, "spins": "opposed", "J_meV": -41.8}, {"pair": "Mn2–Mn2", "distance_Å": 4.09, "neighbours": 2, "spins": "parallel", "J_meV": -24.6}, {"pair": "Mn1–Mn1", "distance_Å": 2.94, "neighbours": 2, "spins": "opposed", "J_meV": -40.8}, {"pair": "Mn1–Mn2", "distance_Å": 3.29, "neighbours": 2, "spins": "opposed", "J_meV": -38.9}, {"pair": "Mn1–Mn2", "distance_Å": 3.46, "neighbours": 2, "spins": "parallel", "J_meV": -23.7}]}, "ground_state": {"method": "r²SCAN+U", "program": "dft", "energy_above_hull_meV_per_atom": 0, "magnetic_order": "antiferromagnetic"}, "notes_on_the_results": {"notes": ["In this calculation it is an insulator.", "All of one atom's couplings add up to: Mn1 +110, Mn2 +116 meV. In such a sum each counts as positive where it favours this order. The model fades them out between 7 and 14 Å, and each sum is of the faded ones, though the chief couplings are given whole. In the model, parallel spins lie 178 meV per spin above this order, with the structure held.", "Cooled in UppASD, the model ends in a spiral or canted state, 7.2 meV per spin below this order. That gain is 11.2% of the cooled state's energy. In that state the Mn1–Mn2 pairs at 3.46 Å that are parallel in this order have a mean cosine of +0.01, and the Mn2–Mn2 pairs at 4.09 Å that are parallel in this order have a mean cosine of −0.15.", "In a classical Monte Carlo (UppASD) the cooled state orders at 160 K, against 500 K in mean field. Since that state isn't the collinear order that was calculated, neither of its temperatures is given as a value. Couplings from small turns may not hold so far from the calculated order, so they suggest only that turning some spins would lower it.", "The response is on a k-mesh of 60 points, with a smearing of 0.05 eV.", "For Cr, Mn, Fe and Ni, r²SCAN's couplings are usually too strong (judging by Alaei et al., arXiv:2504.15764). Classical spins order too low, which partly hides that in the temperature.", "The remaining notes are on the crystal's structure and ground state.", "A non-collinear magnetic order, of which none was calculated, is likely to be lower."]}, "run_times": {"this_property": ["r²SCAN single point (18 atoms, 60 k-points, spin-polarised, light settings): 9 s on 16 vCPUs (AMD EPYC).", "r²SCAN single point with exchange couplings (18 atoms, 60 k-points, spin-polarised): 6.5 min on 16 vCPUs (Intel Xeon).", "UppASD, classical Heisenberg Monte Carlo temperature scan with the model's ground state (6 spins and 702 couplings per cell, supercells of some thousands of spins): 9.5 min on 2 vCPUs (AMD EPYC).", "Together these used 2.1 vCPU-hours."]}}